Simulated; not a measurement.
{"formula": "Hf2TaSe6", "space_group": "C2/m", "property": "orbital make-up of the electronic states", "method": {"name": "r²SCAN+rVV10, with Löwdin's projections of the states", "program": "our DFT code", "known_error": "In our tests on 61 crystals, our DFT code and VASP agreed within 0.05 eV on a centre and 1 point on a share nine times in ten, but another choice of orbitals often changes a share by 10 to 60% of itself, and typically moves a centre by 0.1 eV, or by 0.3 for an early metal's d and 0.7 for a metal's p."}, "notes": ["Our DFT code projects the states on free atoms' orbitals, made orthogonal by Löwdin's method, and our own script averages over energy, so counts and shares are approximate.", "A shell's centre is the mean energy of the middle 80% of its filled states, over all its element's atoms, and its marks are the means around their 10% and 90% points. Its count includes its share of the bonds, so a formally empty shell has one too.", "Energies are from the Fermi level, and states are counted down to −17 eV. A shell may have gaps between its marks, so its centre is a mean and needn't be a level. Weight in a distant band can pull a mark far out, and the centre too.", "Densities of states are of both spins, and are converged to about 5%, except beside narrow peaks and in dips. Those at the Fermi level are averaged over about 0.1 eV, so beside a steep edge they take in its tail.", "The rest of the states lies in shells that aren't named, such as most elements' outer s, or in no orbital, as between the atoms. Most metals' empty p shells aren't projected on, so their neighbours' counts and shares take in part of that weight.", "These states are calculated without spin–orbit coupling, which would split Hf 5d, Se 4p and Ta 5d."], "values": {"filled_shells": {"Hf 5d": {"electrons_per_atom": 2.8, "centre_eV": null, "lower_mark_eV": null, "upper_mark_eV": -1.9}, "Ta 5d": {"electrons_per_atom": 3.7, "centre_eV": null, "lower_mark_eV": null, "upper_mark_eV": -0.7}, "Se 4p": {"electrons_per_atom": 4.4, "centre_eV": -3.49, "lower_mark_eV": -5.3, "upper_mark_eV": -1.8}}, "states_at_the_fermi_level_per_eV_per_atom": 0.29, "mean_states_per_eV_per_atom_in_ranges_from_the_fermi_level": {"−1.5 to 0 eV": 0.17, "−0.3 to 0 eV": 0.25, "0 to 0.3 eV": 0.39, "0 to 1.5 eV": 0.47}, "shares_at_the_fermi_level_percent": {"Ta 5d": 43, "Hf 5d": 28, "Se 4p": 23, "the rest": 6}, "states_at_the_fermi_level_per_eV_per_atom_of_its_element": {"Hf 5d": 0.37, "Ta 5d": 1.15, "Se 4p": 0.1}}, "structure": {"cell": {"a": 16.52, "b": 3.651, "c": 7.653, "beta": 106.65}, "sites": [["Hf", "4i", 0.3347, 0, 0.6682], ["Ta", "2a", 0, 0, 0], ["Se", "4i", 0.1636, 0, 0.0773], ["Se", "4i", 0.1662, 0, 0.5836], ["Se", "4i", 0.5026, 0, 0.7573]], "relaxed_in": "r²SCAN+rVV10", "starting_structure": "a calculated one from the Alexandria database"}, "ground_state": {"method": "r²SCAN+rVV10", "program": "our DFT code", "energy_above_hull_meV_per_atom": 45, "magnetic_order": "none"}, "notes_on_the_results": {"notes": ["Part of Hf 5d lies far down, among the s bands, which pull its lower mark down to −11.4 eV, and can pull its centre too, which comes out at −4.24 eV, so neither is given as a value.", "Part of Ta 5d lies far down, among the s bands, which pull its lower mark down to −9.3 eV, and can pull its centre too, which comes out at −3.82 eV, so neither is given as a value.", "Within 1.5 eV of the Fermi level the density of states, per eV and atom and averaged over about 0.1 eV, is highest (0.59) at +0.50 eV. Within 1.5 eV of the Fermi level it is lowest (0.039) at −0.65 eV."]}, "run_times": {"this_property": ["Our DFT code, r²SCAN+rVV10 single point with density of states (9 atoms, 500 k-points, 2,916-point k-mesh for the density of states): 80 s on 16 vCPUs (AMD EPYC)."]}}